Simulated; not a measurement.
{"formula": "Y2Co(SO4)2(TeO3)2", "space_group": "P-1", "property": "effective masses", "method": {"name": "r²SCAN+U without spin–orbit coupling or phonons, as the bare bands' conductivity masses, averaged over each edge's carriers at 300 K", "program": "The DFT code and BoltzTraP2 26.3.1"}, "notes": ["A carrier's mass is the harmonic mean over directions.", "The distance to the next band is the least at one k-point, among the states within 0.1 eV of the edge.", "A density-of-states mass is that of one band with both spins which would hold as many carriers.", "The moments are held in their order, which a real crystal may have lost at 300 K. Another order, even of nearly the same energy, can halve or double a heavy mass.", "Values are capped at 50 mₑ. A heavier mass is only rough, and the interpolation's noise can make it far too light.", "These masses can depend strongly on the U, and with the same U two codes differed by a quarter in one of our tests. Real carriers in such a crystal may hop as small polarons, which are left out.", "Coordinates of k are in the reciprocal axes of the conventional cell.", "The remaining notes are on the crystal's structure and ground state.", "A crystal with this formula and space group has been made, but this one began from another, predicted structure, and needn't have the same arrangement of atoms.", "In our tests on oxides, the gap in r²SCAN with a U missed measured ones by 0.5 eV on average, and was about as often too wide as too narrow.", "r²SCAN+U can choose the wrong magnetic order, or give one to a crystal that really has none."], "caution": "Some of these results are doubtful; see the notes after them.", "structure": {"cell": {"a": 5.449, "b": 8.075, "c": 8.086, "alpha": 112.87, "beta": 96.01, "gamma": 107.41}, "sites": [["Y", "2i", 0.3409, 0.473, 0.2648], ["Co", "1a", 0, 0, 0], ["Te", "2i", 0.3719, 0.8515, 0.7365], ["S", "2i", 0.0788, 0.2689, 0.7788], ["O", "2i", 0.0418, 0.9186, 0.2162], ["O", "2i", 0.0547, 0.762, 0.8015], ["O", "2i", 0.1317, 0.6931, 0.3142], ["O", "2i", 0.2075, 0.4272, 0.9678], ["O", "2i", 0.2845, 0.2611, 0.673], ["O", "2i", 0.3697, 0.6089, 0.5737], ["O", "2i", 0.4018, 0.1625, 0.0788]], "relaxed_in": "r²SCAN+U (U = 2.3 eV on Co)", "starting_structure": "a calculated one from the Alexandria database"}, "values": {"electron_mass_mₑ": 12, "electron_masses_by_direction_mₑ": {"at 4° from a": 4.5, "at 11° from [111]": 48, "at 7° from [01−1]": "over 50"}, "electron_density_of_states_mass_mₑ": 7.9, "effective_density_of_conduction_states_at_300_K_per_cm3": 5.6e+20, "conduction_bottom_at": "near k = (0, 0.27, −0.2)", "distance_to_the_next_conduction_band_of_its_spin_eV": 0.32, "distance_to_the_conduction_bottom_of_the_other_spin_eV": 0.39, "hole_mass_mₑ": 10, "hole_masses_by_direction_mₑ": {"at 6° from a": 4.2, "at 12° from the normal to the ac plane": 26, "at 13° from c": "over 50"}, "hole_density_of_states_mass_mₑ": 6.4, "effective_density_of_valence_states_at_300_K_per_cm3": 4e+20, "valence_top_at": "zone-boundary point k = (0.5, −0.5, 0.5)", "distance_to_the_next_valence_band_of_its_spin_eV": 0.15, "distance_to_the_valence_top_of_the_other_spin_eV": 0.14}, "ground_state": {"method": "r²SCAN+U", "program": "dft", "energy_above_hull_meV_per_atom": 0, "magnetic_order": "ferromagnetic", "kind_of_order_is_decided_in_this_method": false}, "notes_on_the_results": {"notes": ["Electrons, whose edge lies at a point near k = (0, 0.27, −0.2): 4.54 mₑ at 4° from a, 48.4 at 11° from [111] and 300 at 7° from [01−1], with a harmonic mean of 12.3. Their density-of-states mass, that of one band with both spins which would hold as many carriers as all their valleys do, is 7.93 mₑ. At the edge's own wavevector, the next band of its spin lies 0.48 eV higher. Among the states within 0.1 eV of the edge, that vertical distance falls to about 0.32 eV. The other spin's edge lies about 0.39 eV higher.", "Holes, whose edge lies at the zone-boundary point k = (0.5, −0.5, 0.5): 4.17 mₑ at 6° from a, 25.9 at 12° from the normal to the ac plane and 92 at 13° from c, with a harmonic mean of 10.4. Their density-of-states mass, that of one band with both spins which would hold as many carriers as all their valleys do, is 6.39 mₑ. At the edge's own wavevector, the next band of its spin lies 0.36 eV lower. Among the states within 0.1 eV of the edge, that vertical distance falls to about 0.15 eV. The other spin's edge lies about 0.14 eV lower.", "HSE06 puts the conduction bottom at Γ, so the electrons' masses may differ from these.", "The remaining notes are on the crystal's structure and ground state.", "The magnetic order is undecided, since the lowest states are too close to rank with confidence.", "The gap depends on the order: in r²SCAN+U and on the same k-points, another state, with opposed spins and no net moment, has a gap that is 0.11 eV wider."], "on_the_method": {"known_error": "We have no test on magnets or on bands as narrow as its electrons' and holes', whose masses depend strongly on the functional and the U, and whose real carriers often hop as small polarons."}}, "run_times": {"this_property": ["r²SCAN+U single point with band energies, 5 runs (21 atoms, 160 k-points, spin-polarised): from 32 s (bands at 2 k-points) to 74 s (bands at 320 k-points) on 16 vCPUs (AMD EPYC), summing to 4.4 min.", "BoltzTraP2, band interpolation and Boltzmann transport (21 atoms, 6 bands, 368 irreducible k-points): 4 s on 4 vCPUs (AMD EPYC).", "Together these used 71 vCPU-minutes."]}}